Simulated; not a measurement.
{"formula": "Y(OH)2I", "space_group": "P2_1/m", "property": "one free layer's structure and bands, and the energy to peel it off the crystal", "method": {"name": "r²SCAN+rVV10, with HSE06 for the gap that is marked so", "program": "dft", "known_error": "In our tests its exfoliation energies lay within the wide scatter of measurements for three crystals and 35% under the one measurement for a fourth, the gaps of 11 monolayers were on average a fifth narrower than tunnelling spectra give on a substrate (which itself narrows them), and the ionisation energies of three dichalcogenides were within 0.15 eV of the usual values on a substrate, so that with the narrow gaps their affinities came out 0.4 to 0.6 eV too large, while wide-gap BN's ionisation energy was 1.5 eV too small. Those tests were all without HSE06."}, "notes": ["Energies are for each Å² that the layer has in the crystal.", "X lies along the layer's a, and Y along its b.", "The layer's other figures leave out spin–orbit coupling.", "The shortest contact between the crystal's layers is H–I.", "The layer was relaxed with about 14 Å of vacuum between its images, keeping its symmetry, and wasn't tested for distortions or unstable vibrations. Its cell is converged to about 0.3% by its stress, with any steps made between relaxations in fixed cells.", "The space group and the ground state are the bulk crystal's, as are the sizes of the errors in the later notes, though their warnings about the method hold for the layer too.", "The remaining notes are on the crystal's structure and ground state.", "The gap in r²SCAN+rVV10 is typically 20 to 30% too narrow, by our tests.", "With spin–orbit coupling a gap in r²SCAN+rVV10 is usually too narrow, so it needn't be nearer the real one than the gap without."], "caution": "Some of these results are doubtful; see the notes after them.", "structure": {"free_layer": {"layer_group_in_its_standard_setting": "p2_1/m11", "cell": {"a": 3.76, "b": 6.055, "gamma": 90.0}, "columns": ["element", "x", "y", "height_Å"], "atoms": [["Y", 0.75, 0.2515, -0.719], ["Y", 0.25, 0.7485, 0.719], ["O", 0.25, 0.9942, -1.07], ["O", 0.75, 0.6364, -0.491], ["O", 0.25, 0.3636, 0.491], ["O", 0.75, 0.0058, 1.07], ["H", 0.25, 0.9301, -1.956], ["H", 0.75, 0.6878, -1.405], ["H", 0.25, 0.3122, 1.405], ["H", 0.75, 0.0699, 1.956], ["I", 0.25, 0.4247, -3.068], ["I", 0.75, 0.5753, 3.068]], "relaxed_in": "r²SCAN+rVV10"}, "bulk_crystal": {"cell": {"a": 6.316, "b": 3.781, "c": 7.486, "beta": 107.18}, "sites": [["Y", "2e", 0.2165, 0.25, 0.4087], ["O", "2e", 0.0482, 0.25, 0.6439], ["O", "2e", 0.6085, 0.25, 0.4301], ["H", "2e", 0.1412, 0.25, 0.7728], ["H", "2e", 0.6146, 0.25, 0.3023], ["I", "2e", 0.7168, 0.25, 0.9153]], "relaxed_in": "r²SCAN+rVV10", "starting_structure": "a calculated one, made by putting other elements into a structure from the Materials Project or the Crystallography Open Database and relaxing it with the learned potential PET-OMat"}}, "values": {"exfoliation_energy_meV_per_Å2": 24.1, "exfoliation_energy_meV_per_atom": 48, "layer_band_gap_eV": 2.89, "layer_gap_is_direct": null, "layer_least_direct_gap_eV": 2.89, "layer_least_direct_gap_at": "Γ", "layer_band_gap_hse06_eV": 3.57, "layer_band_gap_with_spin_orbit_eV": 2.82, "layer_ionisation_energy_eV": 5.96, "layer_electron_affinity_eV": 3.07, "layer_magnetic_order": "none", "layer_thickness_between_outermost_nuclei_Å": 6.14, "layer_strain_when_freed_percent": {"least": -4.1, "greatest": -0.6}, "layer_spacing_in_the_crystal_Å": 7.15, "shortest_contact_between_layers_Å": 2.93}, "ground_state": {"method": "r²SCAN+rVV10", "program": "dft", "energy_above_hull_meV_per_atom": 2, "magnetic_order": "none"}, "notes_on_the_results": {"notes": ["The layer's gap comes out indirect, with its valence top at Y and its conduction bottom at Γ, but by under 0.1 eV, too little for the method to settle.", "In HSE06, by the DFT code, at the same positions and without spin–orbit coupling, the layer's gap is 3.57 eV, direct or nearly so. The crystal's gap in HSE06 is 3.61 eV.", "In the DFT code's r²SCAN+rVV10, the layer's gap is 2.82 eV with spin–orbit coupling and 2.89 eV without."]}, "run_times": {"this_property": ["r²SCAN+rVV10 single point, 6 runs (12 atoms): from 15 s (96 k-points) to 21 s (24 k-points, cell with vacuum) on 4 vCPUs (Intel Xeon), summing to 1.7 min.", "r²SCAN+rVV10 relaxation in a fixed cell, 6 runs (12 atoms, 24 k-points, cell with vacuum): from 9 s (7 steps) to 23 s (6 steps) on 16 vCPUs (Intel Xeon), summing to 79 s.", "r²SCAN+rVV10 single point with band energies, 4 runs (12 atoms, cell with vacuum): from 5 s (20 k-points, bands at 40 k-points) to 13 s (20 k-points, bands at 68 k-points) on 16 vCPUs, summing to 35 s.", "HSE06 single point with band energies, 2 runs (12 atoms, bands at 1 k-point): 14 s (24 k-points, cell with vacuum) and 15 s (48 k-points) on 16 vCPUs.", "r²SCAN+rVV10+SOC single point with band energies (12 atoms, 18 k-points, bands at 13 k-points, cell with vacuum): 8 s on 16 vCPUs (AMD EPYC).", "Together these used 47 vCPU-minutes."]}}